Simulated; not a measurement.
{"formula": "La2OS2", "space_group": "P2_1/c", "property": "infrared spectrum", "method": {"name": "r²SCAN, from the harmonic vibrations at Γ and the Born charges", "program": "dft", "known_error": "In our tests of r²SCAN on 200 measured infrared and Raman lines of 41 crystals, half of the frequencies were within 1.6% and nine in ten within 7%, soft ones worst, but no intensity was compared with a measurement."}, "notes": ["By symmetry, the optical modes are 15Ag + 15Bg, seen in Raman spectra alone; and 14Au + 13Bu, seen in infrared spectra alone.", "Only a few kinds of bond are examined in naming a mode's motion, so it may also stretch others.", "The lines are at their harmonic, transverse frequencies. Stability away from Γ wasn't calculated. Intensities are areas, averaged over directions and for a mole of the formula as it's written. A relative one has the largest as 100, and is null where symmetry forbids the line. Brackets give the direction of the field that is absorbed. Only the main shares of the kinetic energy are given.", "The remaining notes are on the crystal's structure and ground state.", "The gap in r²SCAN is typically 20 to 30% too narrow, by our tests."], "caution": "Some of these results are doubtful; see the notes after them.", "values": {"infrared_active_lines": 27, "strongest_line_cm-1": 369, "its_intensity_km_per_mol": 413, "total_intensity_km_per_mol": 3708, "highest_polar_longitudinal_frequency_cm-1": 438, "lines": [{"frequency_cm-1": 63, "symmetry": "Ag", "relative_intensity": null, "raman_active": true, "kinetic_energy": "La 82%, S 16%"}, {"frequency_cm-1": 73, "symmetry": "Au (∥ b)", "relative_intensity": 0, "raman_active": false, "kinetic_energy": "La 88%"}, {"frequency_cm-1": 81, "symmetry": "Bu (⊥ b)", "relative_intensity": 2, "raman_active": false, "kinetic_energy": "La 87%"}, {"frequency_cm-1": 85, "symmetry": "Ag", "relative_intensity": null, "raman_active": true, "kinetic_energy": "La 96%"}, {"frequency_cm-1": 86, "symmetry": "Bg", "relative_intensity": null, "raman_active": true, "kinetic_energy": "La 96%"}, {"frequency_cm-1": 98, "symmetry": "Bg", "relative_intensity": null, "raman_active": true, "kinetic_energy": "La 95%"}, {"frequency_cm-1": 99, "symmetry": "Ag", "relative_intensity": null, "raman_active": true, "kinetic_energy": "La 86%"}, {"frequency_cm-1": 100, "symmetry": "Au (∥ b)", "relative_intensity": 1, "raman_active": false, "kinetic_energy": "La 94%"}, {"frequency_cm-1": 103, "symmetry": "Au (∥ b)", "relative_intensity": 8, "raman_active": false, "kinetic_energy": "La 91%"}, {"frequency_cm-1": 112, "symmetry": "Au (∥ b)", "relative_intensity": 0, "raman_active": false, "kinetic_energy": "La 96%"}, {"frequency_cm-1": 112, "symmetry": "Bg", "relative_intensity": null, "raman_active": true, "kinetic_energy": "La 93%"}, {"frequency_cm-1": 116, "symmetry": "Ag", "relative_intensity": null, "raman_active": true, "kinetic_energy": "La 94%"}, {"frequency_cm-1": 124, "symmetry": "Bu (⊥ b)", "relative_intensity": 8, "raman_active": false, "kinetic_energy": "La 76%, S 22%"}, {"frequency_cm-1": 125, "symmetry": "Ag", "relative_intensity": null, "raman_active": true, "kinetic_energy": "La 96%"}, {"frequency_cm-1": 132, "symmetry": "Bg", "relative_intensity": null, "raman_active": true, "kinetic_energy": "La 97%"}, {"frequency_cm-1": 145, "symmetry": "Bu (⊥ b)", "relative_intensity": 40, "raman_active": false, "kinetic_energy": "La 58%, S 41%"}, {"frequency_cm-1": 145, "symmetry": "Ag", "relative_intensity": null, "raman_active": true, "kinetic_energy": "La 73%, S 26%"}, {"frequency_cm-1": 152, "symmetry": "Au (∥ b)", "relative_intensity": 17, "raman_active": false, "kinetic_energy": "La 74%, S 25%"}, {"frequency_cm-1": 156, "symmetry": "Bu (⊥ b)", "relative_intensity": 39, "raman_active": false, "kinetic_energy": "La 67%, S 31%"}, {"frequency_cm-1": 160, "symmetry": "Bg", "relative_intensity": null, "raman_active": true, "kinetic_energy": "La 91%"}, {"frequency_cm-1": 163, "symmetry": "Ag", "relative_intensity": null, "raman_active": true, "kinetic_energy": "S 86%"}, {"frequency_cm-1": 168, "symmetry": "Ag", "relative_intensity": null, "raman_active": true, "kinetic_energy": "S 63%, La 35%"}, {"frequency_cm-1": 168, "symmetry": "Au (∥ b)", "relative_intensity": 7, "raman_active": false, "kinetic_energy": "S 67%, La 32%"}, {"frequency_cm-1": 169, "symmetry": "Bu (⊥ b)", "relative_intensity": 2, "raman_active": false, "kinetic_energy": "S 80%, La 18%"}, {"frequency_cm-1": 171, "symmetry": "Bg", "relative_intensity": null, "raman_active": true, "kinetic_energy": "S 88%"}, {"frequency_cm-1": 173, "symmetry": "Bu (⊥ b)", "relative_intensity": 87, "raman_active": false, "kinetic_energy": "S 51%, La 48%"}, {"frequency_cm-1": 183, "symmetry": "Au (∥ b)", "relative_intensity": 97, "raman_active": false, "kinetic_energy": "S 80%, La 16%"}, {"frequency_cm-1": 185, "symmetry": "Bg", "relative_intensity": null, "raman_active": true, "kinetic_energy": "S 87%"}, {"frequency_cm-1": 189, "symmetry": "Bu (⊥ b)", "relative_intensity": 92, "raman_active": false, "kinetic_energy": "S 68%, La 25%"}, {"frequency_cm-1": 190, "symmetry": "Ag", "relative_intensity": null, "raman_active": true, "kinetic_energy": "S 85%"}, {"frequency_cm-1": 197, "symmetry": "Au (∥ b)", "relative_intensity": 47, "raman_active": false, "kinetic_energy": "S 83%, La 17%"}, {"frequency_cm-1": 201, "symmetry": "Bu (⊥ b)", "relative_intensity": 30, "raman_active": false, "kinetic_energy": "S 56%, La 37%"}, {"frequency_cm-1": 202, "symmetry": "Au (∥ b)", "relative_intensity": 12, "raman_active": false, "kinetic_energy": "S 93%"}, {"frequency_cm-1": 204, "symmetry": "Bg", "relative_intensity": null, "raman_active": true, "kinetic_energy": "La 71%, S 23%"}, {"frequency_cm-1": 208, "symmetry": "Bu (⊥ b)", "relative_intensity": 76, "raman_active": false, "kinetic_energy": "S 87%"}, {"frequency_cm-1": 209, "symmetry": "Ag", "relative_intensity": null, "raman_active": true, "kinetic_energy": "S 93%"}, {"frequency_cm-1": 214, "symmetry": "Bg", "relative_intensity": null, "raman_active": true, "kinetic_energy": "S 86%"}, {"frequency_cm-1": 224, "symmetry": "Au (∥ b)", "relative_intensity": 6, "raman_active": false, "kinetic_energy": "S 84%"}, {"frequency_cm-1": 231, "symmetry": "Bg", "relative_intensity": null, "raman_active": true, "kinetic_energy": "S 88%"}, {"frequency_cm-1": 235, "symmetry": "Ag", "relative_intensity": null, "raman_active": true, "kinetic_energy": "S 92%"}, {"frequency_cm-1": 237, "symmetry": "Bg", "relative_intensity": null, "raman_active": true, "kinetic_energy": "S 81%"}, {"frequency_cm-1": 238, "symmetry": "Bu (⊥ b)", "relative_intensity": 19, "raman_active": false, "kinetic_energy": "S 84%"}, {"frequency_cm-1": 242, "symmetry": "Ag", "relative_intensity": null, "raman_active": true, "kinetic_energy": "S 83%"}, {"frequency_cm-1": 256, "symmetry": "Au (∥ b)", "relative_intensity": 21, "raman_active": false, "kinetic_energy": "S 65%, O 32%"}, {"frequency_cm-1": 261, "symmetry": "Bg", "relative_intensity": null, "raman_active": true, "kinetic_energy": "S 81%, O 16%"}, {"frequency_cm-1": 296, "symmetry": "Bu (⊥ b)", "relative_intensity": 79, "raman_active": false, "kinetic_energy": "O 85%", "motion": "stretches La–O"}, {"frequency_cm-1": 307, "symmetry": "Ag", "relative_intensity": null, "raman_active": true, "kinetic_energy": "O 92%", "motion": "stretches La–O"}, {"frequency_cm-1": 309, "symmetry": "Au (∥ b)", "relative_intensity": 54, "raman_active": false, "kinetic_energy": "O 74%, S 23%", "motion": "stretches La–O"}, {"frequency_cm-1": 313, "symmetry": "Bg", "relative_intensity": null, "raman_active": true, "kinetic_energy": "O 78%, S 18%", "motion": "stretches La–O"}, {"frequency_cm-1": 322, "symmetry": "Ag", "relative_intensity": null, "raman_active": true, "kinetic_energy": "O 88%", "motion": "stretches La–O"}, {"frequency_cm-1": 352, "symmetry": "Au (∥ b)", "relative_intensity": 34, "raman_active": false, "kinetic_energy": "O 73%, S 26%", "motion": "stretches La–O"}, {"frequency_cm-1": 358, "symmetry": "Bg", "relative_intensity": null, "raman_active": true, "kinetic_energy": "O 77%, S 22%", "motion": "stretches La–O"}, {"frequency_cm-1": 369, "symmetry": "Bu (⊥ b)", "relative_intensity": 100, "raman_active": false, "kinetic_energy": "O 84%", "motion": "stretches La–O"}, {"frequency_cm-1": 398, "symmetry": "Au (∥ b)", "relative_intensity": 12, "raman_active": false, "kinetic_energy": "O 89%", "motion": "stretches La–O"}, {"frequency_cm-1": 403, "symmetry": "Ag", "relative_intensity": null, "raman_active": true, "kinetic_energy": "O 88%", "motion": "stretches La–O"}, {"frequency_cm-1": 413, "symmetry": "Bu (⊥ b)", "relative_intensity": 8, "raman_active": false, "kinetic_energy": "O 90%", "motion": "stretches La–O"}, {"frequency_cm-1": 440, "symmetry": "Bg", "relative_intensity": null, "raman_active": true, "kinetic_energy": "O 96%", "motion": "stretches La–O"}]}, "structure": {"cell": {"a": 8.712, "b": 7.338, "c": 7.202, "beta": 98.09}, "sites": [["La", "4e", 0.083, 0.1306, 0.3098], ["La", "4e", 0.3606, 0.5558, 0.2474], ["O", "4e", 0.117, 0.0876, 0.65], ["S", "4e", 0.1717, 0.6522, 0.554], ["S", "4e", 0.421, 0.2269, 0.4731]], "relaxed_in": "r²SCAN", "starting_structure": "a calculated one from the Materials Project"}, "ground_state": {"method": "r²SCAN", "program": "dft", "energy_above_hull_meV_per_atom": 0, "magnetic_order": "none"}, "notes_on_the_results": {"notes": ["The second strongest line, at 183 cm⁻¹, is 97% as strong as the strongest, so a small error could make them change places.", "The Born charges, as means over directions and each element's atoms, are 4.15 for La, −3.03 for O and −2.64 for S.", "The remaining notes are on the crystal's structure and ground state.", "Learned potentials relaxed some other structures of this formula and put them higher, and DFT didn't calculate them, so one may still be lower."]}, "run_times": {"this_property": ["r²SCAN DFPT Γ-point phonons, permittivity and Born charges with their ground state (20 atoms, 36 k-points, further k-points of its own for the field's response): 75 s on 16 vCPUs (AMD EPYC)."]}}